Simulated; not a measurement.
{"formula": "CaAg2Au4Sn", "space_group": "R-3m", "property": "Mössbauer parameters", "of": {"nucleus": "197Au"}, "method": {"name": "r²SCAN", "program": "dft", "known_error": "Those of linear gold(I) were 11 to 38% too small, and those of square-planar gold(III) up to 1.9 mm/s off, most of all where the measured one is near zero."}, "notes": ["Spin–orbit coupling is left out, which can move the gradients at and beside Au and Sn. In our tests it moved some heavy elements' by next to nothing, and Bi's in Bi₂Se₃ by over half.", "The line was fitted to shifts from −1.47 to +2.45 mm/s, so one outside that range may be further off."], "values": {"sites": {"Au1": {"isomer_shift_mm_per_s": null, "quadrupole_splitting_mm_per_s": 0.7, "Vzz_1e21_V_per_m2": 6.56, "asymmetry": 0, "Vzz_axis": "along c (along its bonds to Ag and Ca)"}, "Au2": {"isomer_shift_mm_per_s": null, "quadrupole_splitting_mm_per_s": -0.81, "Vzz_1e21_V_per_m2": -7.67, "asymmetry": 0, "Vzz_axis": "along c (along its bonds to Ag and Sn)"}}}, "structure": {"cell": {"a": 4.836, "c": 23.284}, "sites": [["Ca", "3a", 0, 0, 0], ["Ag", "6c", 0, 0, 0.2564], ["Au", "6c", 0, 0, 0.1305], ["Au", "6c", 0, 0, 0.3796], ["Sn", "3b", 0, 0, 0.5]], "relaxed_in": "r²SCAN", "starting_structure": "a calculated one from the Alexandria database"}, "ground_state": {"method": "r²SCAN", "program": "dft", "energy_above_hull_meV_per_atom": 93, "magnetic_order": "none"}, "notes_on_the_results": {"notes": ["The parameters are for atoms at rest. Velocities are for the γ ray of 77.3 keV. The splitting has the sign of eQVzz, for the ground level's tabulated quadrupole moment Q of +547 mb (Stone, IAEA, INDC(NDS)-0833, 2021). A site's number counts its element's sites in the structure's order.", "At Au1 the isomer shift comes out as +2.51 mm/s.", "At Au2 the isomer shift comes out as +4.06 mm/s.", "By Löwdin's projections in the DFT code, Au1's d orbitals hold 9.73 electrons, and dxy + dx²−y² − (dxz + dyz)/2 − dz² is −0.02, with z along the axis of Vzz; Au2's d orbitals hold 9.73 electrons, and dxy + dx²−y² − (dxz + dyz)/2 − dz² is +0.05, with z along the axis of Vzz. These counts move charge from anions to cations, so they compare only between sites with like neighbours, and to about 0.03 electron. A positive imbalance makes Vzz more positive, but uneven p orbitals, which aren't counted, often outweigh it.", "The isomer shift is against a source in Pt, from the density at the nucleus by a straight line that is fitted to the measured shifts of 12 sites. It misses those by nearly a fifth of their range, so the shift isn't given as a value."]}, "run_times": {"this_property": ["r²SCAN single point with electric field gradients (8 atoms, 2,916 k-points): 67 s on 4 vCPUs (Intel Xeon).", "r²SCAN single point with electric field gradients on a coarser k-mesh as a check (8 atoms, 1,323 k-points): 71 s on 4 vCPUs (Intel Xeon).", "r²SCAN single point (8 atoms, 700 k-points): 24 s on 4 vCPUs (AMD EPYC).", "Together these used 11 vCPU-minutes."]}}